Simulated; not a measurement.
{"formula": "Sc2NiCu", "space_group": "P4/mmm", "property": "plasma frequency and Fermi velocity", "method": {"name": "r²SCAN", "program": "The DFT code and BoltzTraP2 26.3.1", "known_error": "In our tests on 28 metals, its plasma frequencies missed the measured ones by 13% in the median and were mostly too high, most of all in the magnets Fe and FeSn, at 1.7 and 2.6 times the measured."}, "notes": ["BoltzTraP2 interpolated the bands from 294 irreducible k-points. The sums over the Fermi surface are at 300 K, without spin–orbit coupling. The plasma frequency is Drude's, unscreened. All electrons are taken to have one mean free path λ, which isn't calculated. Correlations that make electrons heavier are left out."], "structure": {"cell": {"a": 4.514, "c": 3.187}, "sites": [["Sc", "2e", 0, 0.5, 0.5], ["Ni", "1a", 0, 0, 0], ["Cu", "1c", 0.5, 0.5, 0]], "relaxed_in": "r²SCAN", "starting_structure": "a calculated one from the Alexandria database"}, "values": {"plasma_frequency_eV": 5.84, "rms_fermi_velocity_1e5_m_per_s": 5.41, "resistivity_times_mean_free_path_1e-16_ohm_m2": 8.09, "lowest_plasma_frequency_eV": 5.77, "highest_plasma_frequency_eV": 5.88, "resistivity_times_mean_free_path_along_best_axis_1e-16_ohm_m2": 8.04, "resistivity_times_mean_free_path_along_worst_axis_1e-16_ohm_m2": 8.12}, "ground_state": {"method": "r²SCAN", "program": "dft", "energy_above_hull_meV_per_atom": 9, "magnetic_order": "none"}, "notes_on_the_results": {"notes": ["The plasma frequency is 5.88 eV in the ab plane and 5.77 along c, with a root mean square of 5.84. On their own k-mesh, these sums have 0.73 states per eV and atom at the Fermi level.", "The resistivity times λ is 8.12 × 10⁻¹⁶ Ω m² in the ab plane and 8.04 along c, with a harmonic mean of 8.09."]}, "run_times": {"this_property": ["r²SCAN single point with band energies, 3 runs (4 atoms, 648 k-points): from 7 s (bands at 117 k-points) to 10 s (bands at 320 k-points) on 4 vCPUs (Intel Xeon), summing to 25 s.", "BoltzTraP2, band interpolation and Boltzmann transport, 2 runs (4 atoms, 4 bands): 5 s (117 irreducible k-points) and 6 s (294 irreducible k-points) on 4 vCPUs (AMD EPYC).", "Together these used 2.4 vCPU-minutes."]}}